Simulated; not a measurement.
{"formula": "In4Se3", "space_group": "Pnnm", "property": "sound speeds, the Debye temperature, and rough estimates of the thermal conductivity", "method": {"name": "Christoffel's equation for sound, starting from the crystal as relaxed in MS2", "program": "VASP 6.6.1", "run_in": "MS2", "by_quantity": ["Debye temperature, longitudinal speed of sound, transverse speed of sound: MS2, from the elastic constants"], "in_general": "The elastic constants, from strained cells in the ground state's own method, give the speeds and the Debye temperature. Cahill's model gives the conductivity of a glass, and Slack's formula a rough one for the crystal, with no scattering calculated and the anharmonicity guessed from Poisson's ratio. In our test on 51 measured crystals, with r²SCAN's elastic constants, Slack's was typically off by a factor of 2.6, either way. The ground state's own program gives the stresses. Our own scripts fit the elastic constants to them, and apply the published formulas."}, "structure": {"cell": {"a": 12.315, "b": 15.152, "c": 4.13}, "sites": [["In", "4g", 0.0244, 0.1848, 0], ["In", "4g", 0.1022, 0.4235, 0], ["In", "4g", 0.1431, 0.0292, 0], ["In", "4g", 0.1598, 0.7078, 0], ["Se", "4g", 0.3442, 0.4201, 0], ["Se", "4g", 0.3499, 0.0926, 0], ["Se", "4g", 0.3614, 0.7686, 0]], "relaxed_in": "MS2", "starting_structure": "a calculated one from the Materials Project"}, "values": {"longitudinal_sound_speed_of_a_polycrystal_in_km/s": 3.05, "shear_sound_speed_of_a_polycrystal_in_km/s": 1.7, "Debye_mean_of_the_sound_speeds_in_km/s": 1.87, "highest_sound_speed_in_any_direction_in_km/s": 3.44, "lowest_sound_speed_in_any_direction_in_km/s": 1.24, "acoustic_impedance_of_a_polycrystal_in_MRayl": 18.3, "Debye_temperature_from_the_elastic_constants_in_K": 185, "least_lattice_thermal_conductivity_at_300_K_by_Cahill's_model_in_W/(m_K)": 0.38, "lattice_thermal_conductivity_at_300_K_by_Slack's_formula_in_W/(m_K)": 0.8}, "notes_on_the_results": {"notes": ["Sound, from the elastic constants by VASP's MS2: in a polycrystal 3.05 km/s lengthwise and 1.70 in shear, from a bulk modulus of 32.5 GPa, a shear modulus of 17.4 GPa and a density of 6.00 g/cm³. Its acoustic impedance is 18.3 MRayl.", "The three waves' speeds in km/s are 3.23, 1.71 and 1.67 along a; 2.51, 2.15 and 1.71 along b; 3.26, 2.15 and 1.67 along c. Over all directions they range from 1.24 to 3.44.", "Debye temperature: 185 K, from a mean speed of 1.87 km/s, which is over the single crystal's directions and weights the slowest waves most.", "Cahill's model gives 0.38 W/(m K) at 300 K for the conductivity that its lattice would have as a glass, which is roughly the least that it could have.", "Slack's formula gives 0.83 W/(m K) at 300 K, for 28 atoms in the primitive cell and a Grüneisen parameter of 1.61, which is only guessed from Poisson's ratio, 0.27. No scattering of phonons was calculated."]}, "run_times": {"this_calculation": ["The learned potential PET-OMat, finite-difference Hessian to precondition DFT's relaxation, 7 runs (28 atoms): 11 to 17 s each on 4 vCPUs (AMD EPYC), summing to 1.8 min.", "VASP, MS2 relaxation in a fixed cell for the elastic constants, 7 runs (28 atoms, 280 k-points): from 84 min (2 steps) to 8.8 h (11 steps) on 32 vCPUs, summing to 33 h.", "VASP, MS2 single point for the elastic constants (28 atoms, 280 k-points): 56 min on 32 vCPUs (AMD EPYC).", "Together these used 1070 vCPU-hours."]}}